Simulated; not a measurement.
{"formula": "Sr3CuTa2O9", "space_group": "C2/m", "property": "magnetic ground state among collinear orders", "method": {"name": "r²SCAN", "program": "dft", "known_error": "On insulators without a U in our tests, it told rightly whether a magnet has a net moment or is an antiferromagnet in 124 of 135, missed measured ordered moments by 0.4 μB on average, and gave an order to 9 of 22 that really have none. Its competing phases and elements may have used any of our builds. Put on one zero, their energies agreed within 0.13 meV per atom in nine of ten, but about one magnetic run in fifty ended in another state."}, "notes": ["The moments are spins alone, and a site's is that within a sphere whose radius is about 0.4 of its atom's shortest bond.", "A label such as O3 counts that element's sites, in the structure's order.", "The values with spin–orbit coupling rest on a further run, with no atom moved and the spins started along c. All the others leave it out."], "caution": "Some of these results are doubtful; see the notes after them.", "values": {"magnetic_order": "antiferromagnetic", "kind_of_order_is_decided_in_this_method": true, "net_moment_μB_per_formula_unit": 0.0, "site_moments_μB": {"Cu": [0.72, -0.72], "O3": [0.07, -0.07]}, "with_spin_orbit": {"sizes_of_spin_moments_μB": {"Cu": 0.72}}, "without_it_on_the_same_k_points": {"sizes_of_spin_moments_μB": {"Cu": 0.72}}, "list_of_orders_from_another_structure_or_filling": [{"order": "the ground state's order (spins opposed in 2/3 of the Cu–Cu pairs at 5.65 Å and all at 6.97 Å)", "energy_meV_per_magnetic_atom": -61}, {"order": "spins opposed in 2/3 of the Cu–Cu pairs at 5.65 Å and none at 6.97 Å", "energy_meV_per_magnetic_atom": -34}, {"order": "parallel spins", "energy_meV_per_magnetic_atom": 0}, {"order": "spins opposed in none of the Cu–Cu pairs at 5.65 Å and all at 6.97 Å", "energy_meV_per_magnetic_atom": 23}]}, "structure": {"cell": {"a": 9.697, "b": 5.719, "c": 6.972, "beta": 92.62}, "sites": [["Sr", "2a", 0, 0, 0], ["Sr", "4i", 0.3361, 0, 0.3383], ["Cu", "2c", 0, 0, 0.5], ["Ta", "4i", 0.3265, 0, 0.8218], ["O", "2b", 0, 0.5, 0], ["O", "4e", 0.25, 0.25, 0], ["O", "4i", 0.1486, 0, 0.6884], ["O", "8j", 0.1014, 0.2592, 0.3343]], "relaxed_in": "r²SCAN", "starting_structure": "a calculated one from the Alexandria database"}, "ground_state": {"method": "r²SCAN", "program": "dft", "energy_above_hull_meV_per_atom": 17}, "notes_on_the_results": {"notes": ["By their coarse meshes of k-points, the list's energies can be several meV off.", "In a separate calculation of its elastic constants at 0 K, a strain lowered the structure's energy, so it came out mechanically unstable. These values are for it undistorted.", "The crystal's relaxation began in space group P-3m1 with 15 atoms in the primitive cell, and didn't keep that symmetry.", "Spins are opposed in all of the Cu–Cu pairs at 5.63 Å and in none at 5.72 Å.", "This is the lowest state found from 14 collinear starts. The list's distances and energies, per Cu, are from rougher runs with fewer k-points, on the structure to which parallel spins first relaxed. With the two compared states relaxed and with the full k-points, this state lies 1.4 meV per Cu below parallel spins. The list leaves out further states, from −34 up. In the list, the states at 0 and +23 are metals.", "The starting structure's symmetry leaves electrons in a partly filled degenerate level, which this order's lower symmetry splits. Parallel spins weren't found with the same distortion, so the small difference between the two may hold more than a coupling of the spins.", "The list is from before parallel spins gained 274 meV per Cu, so its differences hold much of that gain, and aren't couplings of the spins.", "Without a U, the gap in r²SCAN of a compound with moments on an open d shell can be several times too narrow."]}}